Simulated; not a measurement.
{"formula": "Hf3IrAl3Si2", "space_group": "P-62m", "property": "Mössbauer parameters", "of": {"nucleus": "193Ir"}, "method": {"name": "r²SCAN", "program": "dft", "known_error": "These runs use's own PAW data, which differ from the ground state's."}, "notes": ["Spin–orbit coupling is left out, which can move the gradients at and beside Hf and Ir. In our tests it moved some heavy elements' by next to nothing, and Bi's in Bi₂Se₃ by over half."], "structure": {"cell": {"a": 6.565, "c": 3.971}, "sites": [["Hf", "3f", 0.4245, 0, 0], ["Ir", "1a", 0, 0, 0], ["Al", "3g", 0.759, 0, 0.5], ["Si", "2d", "1/3", "2/3", 0.5]], "relaxed_in": "r²SCAN", "starting_structure": "a calculated one from the Alexandria database"}, "values": {"sites": {"Ir": {"isomer_shift_mm_per_s": 1.02, "quadrupole_splitting_mm_per_s": -0.43, "Vzz_1e21_V_per_m2": -2.76, "asymmetry": 0, "Vzz_axis": "along c"}}}, "ground_state": {"method": "r²SCAN", "program": "dft", "energy_above_hull_meV_per_atom": 79, "magnetic_order": "none"}, "notes_on_the_results": {"notes": ["The parameters are for atoms at rest. Velocities are for the γ ray of 73 keV. The splitting has the sign of eQVzz, for the ground level's tabulated quadrupole moment Q of +751 mb (Stone, IAEA, INDC(NDS)-0833, 2021).", "At Ir, a coarser mesh of k-points changes the quadrupole splitting by 0.04 mm/s.", "By Löwdin's projections in the DFT code, Ir's d orbitals hold 8.16 electrons, and dxy + dx²−y² − (dxz + dyz)/2 − dz² is −0.03, with z along the axis of Vzz. These counts move charge from anions to cations, so they compare only between sites with like neighbours, and to about 0.03 electron. A positive imbalance makes Vzz more positive, but uneven p orbitals, which aren't counted, often outweigh it.", "The isomer shift is against Ir metal, from the density at the nucleus by a straight line that is fitted to the measured shifts of 7 sites. So few sites make the known error itself unsure, and five of them are complex ions, which we calculated in salts of our own choice."]}, "run_times": {"this_property": ["r²SCAN single point with electric field gradients (9 atoms, 3,549 k-points): 68 s on 4 vCPUs (Intel Xeon).", "r²SCAN single point with electric field gradients on a coarser k-mesh as a check (9 atoms, 1,600 k-points): 31 s on 4 vCPUs (Intel Xeon).", "r²SCAN single point (9 atoms, 832 k-points): 33 s on 4 vCPUs (AMD EPYC).", "Together these used 8.8 vCPU-minutes."]}}